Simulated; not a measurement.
{"material": "amorphous Mg₀.₆Sc₀.₄O₁.₂ on monolayer MoTe₂", "family": "amorphous insulators on monolayer channels", "design": {"channel": "MoTe2", "host": "Mg", "guest": "Sc", "share": 0.4, "nitrogen": 0}, "what": "one cell of amorphous Mg₀.₆Sc₀.₄O₁.₂", "formula": "Mg33Sc22O66", "method": "Quenched from the melt with the learned potential PET-MAD, which also gave the vibrations, and relaxed with its cell in r²SCAN (our DFT code). The gap with vibrations is from one snapshot, so its difference from the gap at rest is noisy. A gap is at Γ. It passes over one filled level for every 20 anions, and up to as many empty ones that are spread over fewer than ten atoms. The optical permittivity is from r²SCAN in VASP.", "check_against_measurements": {"summary": "This method failed its check, against 20 barriers for holes by photoemission on MoS₂ and WS₂ of one or more layers. A change of insulator was 1.31 eV off (root mean square), where 0.5 was allowed and predicting no change gives 1.28. The values were 1.0 eV off, and the worst, one each of TiO₂ and ZnO, 2.5 eV. Three changes of channel on silica were 0.95 eV off, against 0.57. Six conduction edges by internal photoemission were from 0.4 eV too low to 1.4 eV too high. These figures are from before hydrogen was tethered to the anions in the melt. The channel's gap, which the barrier for electrons subtracts, is unchecked, as are the density, the permittivity and the bonds.", "properties": {}}, "caveats": ["By our own rule, a cell is partly crystallised if its cations' strongest Bragg peak is over half a perfect crystal's. Glassy ones have 0.15 to 0.4 of it, and some lie between.", "The hybrid's gaps of these glasses can miss those of real films by about 2 eV either way. Silica's is 9.9 eV against a measured 8.9 (Afanas'ev and Stesmans, 2000)."], "quench_ps": 14.4, "partly_crystallised": false, "density_g_cm3": 3.281, "optical_permittivity_zz": 3.46, "gap_ev": {"r2scan": 3.939, "hse06": 4.918, "dielectric_dependent_pbe0": 6.004, "dielectric_dependent_pbe0_with_vibrations": 5.544}, "cations": {"Mg": {"anions_around": 4.758, "median_bond_angstrom": 2.03}, "Sc": {"anions_around": 5.773, "median_bond_angstrom": 2.104}}, "largest_force_left_ev_angstrom": 0.042, "structure_from_learned_potential": {"lattice_angstrom": [[11.306, 0.0, 0.0], [0.0, 11.306, 0.0], [0.0, 0.0, 11.306]], "sites_fractional": [["O", 0.0526, 0.9058, 0.1113], ["Mg", 0.9076, 0.9362, 0.0184], ["O", 0.6604, 0.2227, 0.7722], ["O", 0.9174, 0.356, 0.9686], ["Mg", 0.4423, 0.1504, 0.6198], ["O", 0.2633, 0.3479, 0.1458], ["Mg", 0.9802, 0.1888, 0.9378], ["Sc", 0.783, 0.3628, 0.8353], ["O", 0.9411, 0.74, 0.9541], ["Mg", 0.1542, 0.1025, 0.4899], ["Sc", 0.848, 0.0204, 0.4503], ["O", 0.6882, 0.8578, 0.8073], ["O", 0.3067, 0.0435, 0.5662], ["Sc", 0.1545, 0.4166, 0.4619], ["O", 0.1215, 0.1646, 0.0607], ["O", 0.9031, 0.223, 0.768], ["O", 0.8602, 0.1079, 0.0371], ["O", 0.9445, 0.6758, 0.2012], ["Mg", 0.6643, 0.0472, 0.7804], ["Mg", 0.0806, 0.9238, 0.2816], ["O", 0.1171, 0.537, 0.3238], ["O", 0.6662, 0.3261, 0.9869], ["O", 0.3957, 0.2772, 0.7246], ["O", 0.1424, 0.7887, 0.691], ["O", 0.4234, 0.1727, 0.2294], ["Mg", 0.6322, 0.4979, 0.6457], ["Sc", 0.7969, 0.7172, 0.8551], ["Sc", 0.033, 0.3485, 0.7065], ["Mg", 0.4838, 0.7294, 0.2741], ["Mg", 0.9731, 0.6487, 0.3711], ["Sc", 0.3478, 0.8152, 0.0645], ["Mg", 0.7616, 0.8711, 0.6453], ["O", 0.7038, 0.5748, 0.5052], ["Mg", 0.985, 0.4963, 0.2088], ["Mg", 0.1195, 0.3554, 0.0328], ["Sc", 0.5289, 0.2981, 0.144], ["O", 0.2606, 0.0389, 0.8331], ["Mg", 0.5286, 0.8519, 0.742], ["O", 0.8766, 0.4936, 0.3606], ["Sc", 0.4525, 0.4612, 0.4082], ["O", 0.6057, 0.0315, 0.9484], ["O", 0.4979, 0.0255, 0.7301], ["O", 0.2023, 0.0573, 0.3033], ["Sc", 0.9681, 0.0645, 0.7065], ["O", 0.9464, 0.0476, 0.2981], ["Sc", 0.0568, 0.1692, 0.2289], ["O", 0.2484, 0.5985, 0.5092], ["Mg", 0.6161, 0.8618, 0.9941], ["O", 0.4447, 0.8464, 0.9025], ["Mg", 0.8648, 0.5069, 0.5446], ["Mg", 0.8042, 0.0568, 0.195], ["Sc", 0.3258, 0.5237, 0.1241], ["O", 0.7912, 0.2083, 0.4511], ["O", 0.9922, 0.6313, 0.5458], ["O", 0.3902, 0.5864, 0.2922], ["Mg", 0.0406, 0.82, 0.8298], ["Mg", 0.6977, 0.154, 0.0099], ["O", 0.602, 0.8341, 0.5731], ["O", 0.4356, 0.2124, 0.9774], ["O", 0.9019, 0.8032, 0.7197], ["O", 0.1875, 0.8066, 0.9388], ["O", 0.0142, 0.9951, 0.5404], ["O", 0.0884, 0.7905, 0.3921], ["Mg", 0.3806, 0.6574, 0.5979], ["Sc", 0.6352, 0.5263, 0.9937], ["O", 0.236, 0.7372, 0.182], ["O", 0.3818, 0.8114, 0.6651], ["O", 0.7921, 0.0444, 0.6433], ["Sc", 0.0035, 0.8092, 0.5612], ["Sc", 0.1332, 0.5945, 0.6623], ["O", 0.9877, 0.3767, 0.5366], ["Mg", 0.2567, 0.9306, 0.6879], ["Mg", 0.1565, 0.9901, 0.9858], ["Mg", 0.3531, 0.4357, 0.673], ["O", 0.659, 0.7117, 0.2925], ["O", 0.7038, 0.0135, 0.3341], ["O", 0.7766, 0.4014, 0.66], ["O", 0.0872, 0.5291, 0.0578], ["Sc", 0.2219, 0.6749, 0.3529], ["O", 0.6753, 0.6988, 0.9958], ["O", 0.4881, 0.4604, 0.0888], ["Mg", 0.3651, 0.0008, 0.2517], ["Mg", 0.9628, 0.5259, 0.9311], ["O", 0.9529, 0.3161, 0.2119], ["Mg", 0.9175, 0.3214, 0.3888], ["Sc", 0.3146, 0.7223, 0.8433], ["O", 0.4144, 0.8638, 0.3682], ["O", 0.0082, 0.9958, 0.8695], ["O", 0.3025, 0.5863, 0.7424], ["Sc", 0.5256, 0.3056, 0.8517], ["O", 0.5719, 0.4688, 0.8155], ["O", 0.7921, 0.5404, 0.876], ["O", 0.8356, 0.84, 0.4827], ["O", 0.4751, 0.5136, 0.5752], ["O", 0.5836, 0.3717, 0.3258], ["O", 0.5306, 0.1066, 0.4828], ["O", 0.6856, 0.2027, 0.1809], ["O", 0.1312, 0.2934, 0.8672], ["Mg", 0.8091, 0.3413, 0.1109], ["Mg", 0.6491, 0.8823, 0.2414], ["Mg", 0.6952, 0.7368, 0.4613], ["Mg", 0.3008, 0.1813, 0.082], ["O", 0.1061, 0.1712, 0.6549], ["O", 0.1887, 0.4076, 0.6392], ["O", 0.3576, 0.6433, 0.9972], ["O", 0.0214, 0.5169, 0.7712], ["O", 0.1174, 0.2534, 0.3801], ["O", 0.7484, 0.5083, 0.1409], ["O", 0.3272, 0.3515, 0.4365], ["Mg", 0.7727, 0.2279, 0.6285], ["Mg", 0.7105, 0.5171, 0.3201], ["O", 0.3202, 0.9986, 0.0689], ["Sc", 0.4302, 0.0323, 0.9098], ["Mg", 0.7814, 0.6968, 0.1424], ["Sc", 0.462, 0.938, 0.5175], ["Mg", 0.2866, 0.2471, 0.3103], ["Sc", 0.0751, 0.7252, 0.0874], ["Sc", 0.6339, 0.1818, 0.364], ["Sc", 0.2341, 0.2012, 0.7686], ["O", 0.7652, 0.8912, 0.1157], ["O", 0.5035, 0.8492, 0.1478]]}, "structure_after_r2scan": {"lattice_angstrom": [[11.397, -0.084, 0.044], [-0.084, 11.023, 0.194], [0.044, 0.194, 11.474]], "sites_fractional": [["O", 0.0543, 0.9075, 0.1092], ["Mg", 0.9109, 0.9351, 0.0195], ["O", 0.6563, 0.2313, 0.7646], ["O", 0.916, 0.356, 0.9659], ["Mg", 0.4378, 0.1541, 0.6144], ["O", 0.2588, 0.3418, 0.1525], ["Mg", 0.9819, 0.1879, 0.9351], ["Sc", 0.7831, 0.3644, 0.8353], ["O", 0.9386, 0.7421, 0.9576], ["Mg", 0.1449, 0.1087, 0.504], ["Sc", 0.8477, 0.0233, 0.4496], ["O", 0.6824, 0.8597, 0.8047], ["O", 0.3008, 0.0469, 0.5631], ["Sc", 0.1581, 0.4133, 0.4632], ["O", 0.121, 0.1661, 0.058], ["O", 0.8978, 0.2197, 0.7709], ["O", 0.8631, 0.1082, 0.0377], ["O", 0.9473, 0.6795, 0.2031], ["Mg", 0.6589, 0.0524, 0.7761], ["Mg", 0.0861, 0.925, 0.2748], ["O", 0.1217, 0.5392, 0.327], ["O", 0.6655, 0.324, 0.983], ["O", 0.3964, 0.2786, 0.7244], ["O", 0.1368, 0.7909, 0.6901], ["O", 0.4317, 0.1653, 0.2294], ["Mg", 0.6349, 0.502, 0.645], ["Sc", 0.7955, 0.7238, 0.8588], ["Sc", 0.0265, 0.3491, 0.707], ["Mg", 0.4838, 0.7271, 0.28], ["Mg", 0.9804, 0.65, 0.3709], ["Sc", 0.3469, 0.812, 0.0626], ["Mg", 0.7543, 0.8712, 0.644], ["O", 0.705, 0.5704, 0.4989], ["Mg", 0.99, 0.4976, 0.2116], ["Mg", 0.1196, 0.3567, 0.028], ["Sc", 0.5326, 0.2879, 0.1347], ["O", 0.2609, 0.0428, 0.8306], ["Mg", 0.5242, 0.8516, 0.7433], ["O", 0.8803, 0.4934, 0.3596], ["Sc", 0.4587, 0.4556, 0.4104], ["O", 0.6022, 0.0364, 0.9437], ["O", 0.4944, 0.0285, 0.7281], ["O", 0.2119, 0.0617, 0.2833], ["Sc", 0.9577, 0.0573, 0.7104], ["O", 0.9519, 0.0486, 0.2988], ["Sc", 0.0656, 0.1739, 0.2272], ["O", 0.253, 0.5972, 0.5109], ["Mg", 0.6125, 0.8639, 0.9914], ["O", 0.4438, 0.8429, 0.904], ["Mg", 0.8657, 0.5056, 0.5377], ["Mg", 0.8127, 0.0575, 0.1966], ["Sc", 0.3305, 0.5145, 0.1345], ["O", 0.7899, 0.2099, 0.4495], ["O", 0.9934, 0.6311, 0.5459], ["O", 0.3906, 0.5799, 0.2935], ["Mg", 0.0409, 0.8193, 0.8311], ["Mg", 0.7028, 0.1484, 0.0109], ["O", 0.5942, 0.8258, 0.5741], ["O", 0.4327, 0.2165, 0.9792], ["O", 0.901, 0.8187, 0.7226], ["O", 0.1871, 0.8026, 0.9372], ["O", 0.0062, 0.0007, 0.5413], ["O", 0.0918, 0.7959, 0.3948], ["Mg", 0.3858, 0.6625, 0.5956], ["Sc", 0.6378, 0.5249, 0.9958], ["O", 0.2347, 0.7441, 0.1849], ["O", 0.3775, 0.8157, 0.668], ["O", 0.7857, 0.0478, 0.6413], ["Sc", 0.9995, 0.812, 0.562], ["Sc", 0.1355, 0.598, 0.6606], ["O", 0.989, 0.3727, 0.5358], ["Mg", 0.2533, 0.9342, 0.6915], ["Mg", 0.1567, 0.9923, 0.983], ["Mg", 0.35, 0.4364, 0.6632], ["O", 0.6566, 0.7115, 0.2925], ["O", 0.7072, 0.0094, 0.3334], ["O", 0.7836, 0.4088, 0.6627], ["O", 0.0831, 0.5304, 0.058], ["Sc", 0.2283, 0.6837, 0.3571], ["O", 0.6758, 0.7014, 0.9982], ["O", 0.4919, 0.4572, 0.0932], ["Mg", 0.3711, 0.9883, 0.2434], ["Mg", 0.9622, 0.5299, 0.9304], ["O", 0.9558, 0.3165, 0.2124], ["Mg", 0.9228, 0.3189, 0.3879], ["Sc", 0.3144, 0.7138, 0.8486], ["O", 0.4, 0.8452, 0.3792], ["O", 0.0091, 0.9966, 0.8722], ["O", 0.3038, 0.5851, 0.7396], ["Sc", 0.5248, 0.31, 0.8478], ["O", 0.5761, 0.4781, 0.815], ["O", 0.7926, 0.5449, 0.8769], ["O", 0.8321, 0.8391, 0.4885], ["O", 0.4784, 0.5148, 0.5727], ["O", 0.588, 0.368, 0.3311], ["O", 0.5265, 0.1032, 0.4803], ["O", 0.6901, 0.2005, 0.179], ["O", 0.1265, 0.2964, 0.8648], ["Mg", 0.8146, 0.3394, 0.1102], ["Mg", 0.65, 0.8837, 0.236], ["Mg", 0.6922, 0.7377, 0.4589], ["Mg", 0.299, 0.1773, 0.0879], ["O", 0.0986, 0.1666, 0.6633], ["O", 0.1873, 0.3994, 0.6405], ["O", 0.3522, 0.6358, 0.0027], ["O", 0.0246, 0.5204, 0.7728], ["O", 0.1195, 0.2489, 0.3846], ["O", 0.7508, 0.5065, 0.1404], ["O", 0.332, 0.3418, 0.442], ["Mg", 0.773, 0.2333, 0.626], ["Mg", 0.7144, 0.5132, 0.3199], ["O", 0.3198, 0.9966, 0.0616], ["Sc", 0.4262, 0.037, 0.906], ["Mg", 0.7857, 0.6972, 0.1407], ["Sc", 0.4534, 0.9339, 0.5191], ["Mg", 0.2938, 0.2305, 0.3192], ["Sc", 0.0778, 0.7248, 0.0875], ["Sc", 0.6341, 0.1806, 0.3616], ["Sc", 0.2292, 0.2102, 0.7655], ["O", 0.7645, 0.8921, 0.1132], ["O", 0.4961, 0.8565, 0.1563]]}, "run_times": ["r²SCAN and HSE06 on the channel in our DFT code, 2 runs (3 to 12 atoms): 17 to 235 s each on 16 vCPUs (AMD EPYC, Intel Xeon).", "melt, quench and vibrations of the glass with PET-MAD, 6 runs (121 atoms): 1,260 to 1,463 s each on 4 vCPUs (Intel Xeon).", "r²SCAN relaxation of the glass in our DFT code, 6 runs (121 atoms): 121 to 938 s each on 16 vCPUs (AMD EPYC).", "levels of the glass in our DFT code, once with HSE06 and twice with dielectric-dependent PBE0, 6 runs (121 atoms): 305 to 726 s each on 16 vCPUs (AMD EPYC, Intel Xeon).", "melt and quench of the film with PET-MAD, 16 runs (177 atoms): 2,925 to 3,679 s each on 4 vCPUs (AMD EPYC).", "relaxation of the sheet on the film with PET-MAD and D3, 16 runs (213 atoms): 441 to 1,087 s each on 4 vCPUs (AMD EPYC, Intel Xeon).", "r²SCAN+rVV10 relaxation of the stack in our DFT code, 16 runs (213 atoms): 95 to 365 s each on 16 vCPUs (AMD EPYC, Intel Xeon)."]}